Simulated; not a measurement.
{"formula": "Ca3P4", "space_group": "Fdd2", "property": "piezoelectric response", "method": {"name": "r²SCAN, from the Berry phases and stresses of strained cells, the Born charges and the vibrations at Γ, at 0 K", "program": "dft", "known_error": "In our tests of r²SCAN on three crystals like wurtzite, d₃₃ was 2 to 20% from the measured one, and a soft crystal's coefficients, or those whose electrons' and atoms' parts largely cancel, can be much further off."}, "notes": ["The coefficients are the independent ones of one domain, in Voigt's notation, with x along a and y in the plane of a and b. e is for a held strain, and d for a free crystal. Both change sign in the inverted crystal."], "values": {"largest_longitudinal_e_C_per_m2": 0.26, "largest_longitudinal_d_pC_per_N": 2.6, "largest_shear_d_pC_per_N": 3.3, "size_of_hydrostatic_d_pC_per_N": 2.7, "largest_longitudinal_g_mV_m_per_N": 20.4, "largest_thickness_coupling_k2_percent": 0.5, "largest_shear_thickness_coupling_k2_percent": 0.3, "largest_clamped_film_e31f_C_per_m2": 0.21, "largest_harvesting_figure_GPa": 0.35, "e_C_per_m2": {"e15": -0.1, "e24": 0.13, "e31": -0.11, "e32": -0.06, "e33": -0.26}, "d_pC_per_N": {"d15": -3.2, "d24": 3.3, "d31": -0.6, "d32": 0.5, "d33": -2.6}, "elastic_constants_GPa": {"C11": 101, "C12": 30.5, "C13": 25.0, "C22": 100, "C23": 34.2, "C33": 99.9, "C44": 38.2, "C55": 31.2, "C66": 36.5}}, "structure": {"cell": {"a": 13.7, "b": 16.463, "c": 5.55}, "sites": [["Ca", "8a", 0, 0, 0], ["Ca", "16b", 0, 0.168, 0.481], ["P", "16b", 0.0833, 0.4991, -0.0003], ["P", "16b", 0.088, 0.3283, 0.4908]], "relaxed_in": "r²SCAN", "starting_structure": "a guess, made by putting other elements into another crystal's structure, and relaxing or resizing it with learned potentials"}, "ground_state": {"method": "r²SCAN", "program": "dft", "energy_above_hull_meV_per_atom": 25, "magnetic_order": "none"}, "notes_on_the_results": {"notes": ["The longitudinal e is largest in size along c, at −0.26 C/m². Of that, +0.06 comes from the electrons with the atoms held, and −0.32 from the atoms' shifts.", "A plate's most nearly longitudinal thickness vibration has a coupling k² of up to 0.5%, with the plate's normal along c. Along it, the static permittivity with the cell held is 14.2, and the stiffness against stretching is 100 GPa. A shear thickness vibration's k² is up to 0.3%, with the normal along b. Its motion is along (x, y, z) = (0.00, 0.00, 1.00), with an e of 0.13 C/m² in size and a stiffness at zero field of 38.2 GPa. The static permittivity along that normal is 15.2.", "In a film that its substrate holds in the plane, the transverse coefficient e₃₁,f, which is the charge on its faces for a stretch in the plane, is up to 0.21 C/m² in size, with the film's normal along (x, y, z) = (0.00, 0.82, 0.58). With that normal, e₃₁,f is −0.21 C/m² for a stretch along (x, y, z) = (0.00, −0.58, 0.82), against −0.07 for one across that. Of the −0.21, −0.18 comes from the electrons with the atoms held, and −0.03 from the atoms' shifts. The harvesting figure e₃₁,f²/ε is up to 0.35 GPa, with the normal along (x, y, z) = (0.00, 0.81, 0.58), where the film's relative permittivity is 14.9.", "In size, the largest longitudinal d is 2.6 pC/N, along c. The largest voltage coefficient g of a plate with electrodes on its faces, which is d over the free crystal's permittivity, both along its normal, is 20.4 mV m/N, along c. The largest shear coefficient of any cut is 3.3 pC/N in size, with the field along b, and the shear in a plane that contains the field. The hydrostatic coefficient, which is the polarisation that an equal pressure on all sides gives, is 2.7 pC/N in size. For a field along the polar axis, in whichever sense gives the larger result, the least of the three principal strain coefficients is −0.5 pC/N. That is no further from zero than its error of 0.8 pC/N, so its sign isn't settled.", "The remaining notes are on the crystal's structure and ground state.", "At its size, the gap in r²SCAN is typically 20 to 40% too narrow, by our tests, and can be under half the real one."]}, "run_times": {"this_property": ["r²SCAN DFPT Γ-point phonons, permittivity and Born charges with their ground state (14 atoms, 81 k-points, further k-points of its own for the field's response): 55 s on 16 vCPUs (AMD EPYC).", "r²SCAN single point with Berry-phase polarisation (14 atoms, 6×6×6 k-mesh): 27 s on 4 vCPUs (AMD EPYC).", "r²SCAN single point with Berry-phase polarisation, 6 runs (14 atoms, 6×6×6 k-mesh): 11 to 20 s each on 16 vCPUs, summing to 88 s.", "Together these used 40 vCPU-minutes."]}}